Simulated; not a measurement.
{"formula": "HfTe2", "space_group": "P-3m1", "property": "lattice thermal conductivity", "of": {"temperature_K": 600}, "method": {"name": "the phonons' Boltzmann equation with three-phonon, four-phonon and isotope scattering but none by electrons, and wave-like tunnelling between branches, on forces from r²SCAN+rVV10", "program": "The DFT code, phono3py 4.13 and FourPhonon 1.3, with our own scripts for the force constants", "known_error": "In our test on six metals, against the lattice's part in published calculations that have the electrons' scattering, three came within 15% and three were about 2 to 4 times too high, and four carbides and nitrides that we checked for their high values were 4 to 9 times too high."}, "notes": ["The conductivity is a mean over directions, for the perfect lattice as it is at 0 K, whether or not that survives to this temperature.", "The force constants were fitted to the forces in 96 randomly displaced supercells, without the long-range forces of Born charges, which need a gap.", "Across weak bonds the value is the least sure: in three layered crystals, other random supercells moved it by 11 to 24%, and the ratio of the best direction to the worst by up to 37%.", "The strongest bonds set the cubic forces' share, which says little of a loosely held atom.", "The carriers' medians are weighted by the heat that each mode carries, and that of the free path needn't be the product of the other two. These medians follow whichever modes still carry the heat, so more scattering can raise them.", "The carriers' speed along a direction is only its part that way, and the figures that name no direction are of the mean.", "Branches are counted from the lowest at each wavevector.", "The phonons' mesh has 5,733 wavevectors, and a listed mode's share of the heat is that of all its equivalent wavevectors together. The modes nearest Γ also stand for the longer waves that the mesh misses, so their shares, and those of the lowest frequencies, depend on the mesh.", "Tunnelling between branches is in the conductivity, and is left out of the shares of the heat and of the medians. Tunnelling isn't calculated again for any figure in grains, with one isotope or without four-phonon scattering.", "The grains' walls are taken to scatter every phonon.", "The heat capacity and the diffusivity too are the vibrations' alone.", "The supercells' electrons are smeared by 0.2 eV, which weakens any anomaly that comes from the Fermi surface.", "Wavevectors q are in the reciprocal axes of the conventional cell.", "The values leave out spin–orbit coupling."], "caution": "Some of these results are doubtful; see the notes after them.", "values": {"conductivity_W_per_m_K": 2.6, "conductivity_by_axis_W_per_m_K": {"a": 3.6, "b": 3.6, "c": 0.64}, "isotopically_pure_conductivity_W_per_m_K": 2.6, "conductivity_in_100_nm_grains_W_per_m_K": 1.9, "lattice_thermal_diffusivity_mm2_per_s": 2.0, "isochoric_heat_capacity_MJ_per_m3_K": 1.33, "heat_carriers": {"median_free_path_nm": 24, "median_speed_km_per_s": 1.6, "median_lifetime_ps": 12, "percent_of_heat_capacity_that_carries_half_the_heat": 2.7}, "heat_carriers_along_the_best_direction": {"median_speed_km_per_s": 1.4, "median_lifetime_ps": 11, "percent_of_heat_capacity_that_carries_half_the_heat": 2.0}, "heat_carriers_along_the_worst_direction": {"median_speed_km_per_s": 0.98, "median_lifetime_ps": 43, "percent_of_heat_capacity_that_carries_half_the_heat": 0.25}, "frequency_below_which_heat_is_carried_cm-1": {"50%": 37, "90%": 101}, "percent_of_heat_by_frequency_cm-1": {"0 to 20": 25, "20 to 40": 31, "40 to 60": 20, "60 to 80": 12, "80 to 100": 2, "100 to 120": 4, "120 to 140": 4, "over 140": 2}, "percent_of_heat_by_branch": {"1": 25, "2": 24, "3": 39, "4": 3, "5": 1, "6": 3, "7 to 9": 4}, "modes_that_carry_the_most_heat": [{"branch": 3, "at": "q = (1/21, 0, 0)", "equivalent_wavevectors": 6, "frequency_cm-1": 15, "speed_km_per_s": 3.2, "lifetime_ps": 92, "percent_of_heat": 3.6}, {"branch": 3, "at": "q = (1/21, 0, 1/13)", "equivalent_wavevectors": 6, "frequency_cm-1": 16, "speed_km_per_s": 3.0, "lifetime_ps": 120, "percent_of_heat": 3.3}, {"branch": 2, "at": "q = (1/21, 0, 0)", "equivalent_wavevectors": 6, "frequency_cm-1": 10, "speed_km_per_s": 2.0, "lifetime_ps": 120, "percent_of_heat": 1.9}, {"branch": 2, "at": "q = (0, 1/21, 1/13)", "equivalent_wavevectors": 6, "frequency_cm-1": 10, "speed_km_per_s": 1.8, "lifetime_ps": 160, "percent_of_heat": 1.7}, {"branch": 3, "at": "q = (0, 1/21, 1/13)", "equivalent_wavevectors": 6, "frequency_cm-1": 17, "speed_km_per_s": 3.0, "lifetime_ps": 48, "percent_of_heat": 1.4}, {"branch": 3, "at": "q = (1/21, 1/21, 1/13)", "equivalent_wavevectors": 12, "frequency_cm-1": 26, "speed_km_per_s": 2.9, "lifetime_ps": 22, "percent_of_heat": 1.0}, {"branch": 1, "at": "q = (0, 1/21, 1/13)", "equivalent_wavevectors": 6, "frequency_cm-1": 9, "speed_km_per_s": 1.5, "lifetime_ps": 110, "percent_of_heat": 0.8}, {"branch": 3, "at": "q = (0, 0, 1/13)", "equivalent_wavevectors": 2, "frequency_cm-1": 8, "speed_km_per_s": 2.1, "lifetime_ps": 140, "percent_of_heat": 0.7}], "heat_capacity_weighted_anharmonic_linewidth_percent_of_frequency": 3.7, "cubic_forces_at_classical_thermal_displacements_percent_of_harmonic": 26, "four_phonon_percent_of_heat_carrying_phonons_scattering": 10, "tunnelling_percent_of_conductivity": 2}, "structure": {"cell": {"a": 3.977, "c": 6.757}, "sites": [["Hf", "1a", 0, 0, 0], ["Te", "2d", "1/3", "2/3", 0.258]], "relaxed_in": "r²SCAN+rVV10", "starting_structure": "a calculated one from the Materials Project"}, "ground_state": {"method": "r²SCAN+rVV10", "program": "dft", "energy_above_hull_meV_per_atom": 0, "magnetic_order": "none"}, "notes_on_the_results": {"notes": ["In r²SCAN+rVV10 the crystal has no gap, or one of under 0.1 eV. Heat that electrons carry, which is most of a good metal's, is left out, and so is their scattering of phonons. In our test, InAs, InSb and black phosphorus, whose calculated gaps are under 0.1 eV, came within 13% of their measured conductivities. Cu, TiC and θ-TaN came within 15% of the lattice's part in published calculations that have that scattering, but W was 4 times as high. Al was about 2 to 3.5 times as high as published even without it.", "The conductivity would be 14% higher without four-phonon scattering, and 9% lower in the relaxation-time approximation.", "Our own correction for the longest sound waves, which phono3py's mesh samples poorly, gives 6% of the conductivity.", "A separate calculation of its harmonic spectrum, by frozen waves, found no imaginary mode at its own wavevectors.", "The remaining notes are on the crystal's structure and ground state.", "Spin–orbit coupling takes the ground state's density of states at the Fermi level from 0.12 to 0.21 per eV per atom."]}, "run_times": {"this_property": ["Drawing of randomly displaced supercells: 1 s on 4 vCPUs (Intel Xeon).", "r²SCAN+rVV10 single point, 100 runs: from 18 s (18 atoms, 36 k-points) to 3.9 min (30 atoms, 54 k-points) on 16 vCPUs, summing to 84 min.", "phono3py and FourPhonon, phonon Boltzmann transport with three-phonon scattering and randomly sampled four-phonon processes, after a fit of force constants to given forces (3 atoms, 5,733 three-phonon q-points): 5.3 min on 16 vCPUs (AMD EPYC).", "Together these used 24 vCPU-hours."]}}